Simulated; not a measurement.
{"formula": "TiSn7O16", "space_group": "Immm", "property": "point defect", "of": {"defect": "Cl on O's site", "site": ["O", "8l", 0, 0.1904, 0.1189]}, "method": {"name": "r²SCAN supercell at one k-point, searched from several starting structures in PBEsol, corrected for its size, and set against HSE06's band edges", "program": "VASP 6.6.1, with our DFT code for the band edges and the permittivity, and pydefect 0.10.1 for the correction", "known_error": "Twenty donors' levels were 0.15 eV from measured ones on average, but the seven deeper than 0.1 eV were 0.4 off and the worst 1.4; formation energies were 0.5 eV off for Schottky and Frenkel pairs, nearly all in halides, and a like calculation of neutral oxygen vacancies was 0.8 eV off."}, "notes": ["Charges from +1 to −1 were calculated, in a supercell of 96 atoms whose images lie 9.5 Å apart. There, at one mean-value k-point, away from Γ, VASP relaxed ten defect structures with PBEsol, and then, with r²SCAN, the best at each charge that the defect held. A relaxation stops, often at its first step in the second functional, once it is predicted to gain under 4 meV more in the first or 8 meV in the second, and that gain is counted. One that runs out of steps may have up to 50 meV left. The size correction (after Kumagai and Oba) uses a static permittivity of 13.3 to 18.1 by axis. Of three sites it is on the one that is lowest at a charge of +1, by 0.61 and 0.72 eV in PBEsol. Its other charges were started only there, and on another site its levels may differ. Of the five sites that O has, only three were calculated.", "Only the nearest neighbours are listed, so longer bonds may be left out.", "The remaining notes are on the crystal's structure and ground state.", "The gap in r²SCAN is typically 20 to 30% too narrow, by our tests."], "caution": "Some of these results are doubtful; see the notes after them.", "structure": {"cell": {"a": 6.7, "b": 6.708, "c": 12.692}, "sites": [["Ti", "2a", 0, 0, 0], ["Sn", "2c", 0.5, 0.5, 0], ["Sn", "4i", 0, 0, 0.2474], ["Sn", "4j", 0.5, 0, 0.1236], ["Sn", "4j", 0.5, 0, 0.3757], ["O", "4e", 0.2988, 0, 0], ["O", "4f", 0.1955, 0.5, 0], ["O", "8l", 0, 0.1904, 0.1189], ["O", "8l", 0, 0.1944, 0.374], ["O", "8m", 0.3058, 0, 0.2499]], "relaxed_in": "r²SCAN", "starting_structure": "an ordered model of a disordered alloy, made by putting other elements into a structure from the Materials Project or the Crystallography Open Database and relaxing it with the learned potential PET-OMat"}, "values": {"stable_charges": null, "transition_levels": null, "formation_energy_with_fermi_level_at_valence_band_top_eV": null, "formation_energy_with_fermi_level_in_mid_gap_eV": null}, "ground_state": {"method": "r²SCAN", "program": "our DFT code", "energy_above_hull_meV_per_atom": 15, "magnetic_order": "none"}, "notes_on_the_results": {"notes": ["The band edges are HSE06's, by our DFT code, 3.4 eV apart. Aligned by the mean electrostatic potential, HSE06's valence-band top lies 0.86 eV below r²SCAN's, and its conduction-band bottom 0.18 eV above r²SCAN's, whose gap is 2.35 eV with the supercell's settings. These values leave out spin–orbit coupling, which hardly changes the ground state's gap. Unless it is said below, a deep level stays put while those edges move, so its depth changes by that edge's shift.", "The defect's levels aren't settled, since at a charge of −1 a run didn't finish or didn't settle.", "The study goes on without counting those runs of the defect, so none of the numbers below is settled. That leaves no calculated state at a charge of −1, though one there may be stable. It may lie far lower, so any formation energy below may be far too high, and any charge beyond those that were calculated is a guess. As the Fermi level rises through the gap, the defect's charge goes from +1 to 0. (+1/0) lies 2.82 eV above the valence-band top and 0.57 eV below the conduction-band bottom: its electron traps itself on a single Ti (one with 1 Cl and 5 O neighbours). That comes from the closed shell's own orbital, counted from the band edge, which avoids the self-interaction that spreads such a carrier. This level moves with that edge, so HSE06's shift is no part of its depth.", "At a charge of +1, it has 2 Sn at 2.33 to 2.37 Å, 1 Ti at 2.36 Å and 1 O at 2.66 Å, where O had 1 Ti at 1.98 Å, 2 Sn at 2.07 Å and 1 O at 2.56 Å. At a charge of 0 the defect has the trapped electron. 87% of its orbital is on one Ti. The Ti's 5 bonds to O, of 1.82 to 2.00 Å, lengthen by between 0.02 and 0.11 Å, and its bond to Cl, of 2.36 Å, shortens by 0.03 Å.", "Formation energy, not settled: 1.31 eV with the Fermi level in mid-gap (−0.39 eV at the valence-band top and 2.43 eV at the conduction-band bottom), under the conditions of growth that favour the defect most, with chemical potentials, counted from the elements at 0 K, of −1.20 eV for Cl and −2.29 eV for O, in equilibrium with solid TiO₂ from the Materials Project and solid SnCl₂ from the Materials Project. Where the energy is below zero, the defect would form until it had moved the Fermi level. These energies put the crystal 15 meV per atom above its competing phases of other formulas, which is within the functional's error, so it is taken as level with them, which narrows the chemical potentials' range or fixes them.", "At a charge of 0 the defect can capture a hole from the valence-band top, which frees 2.82 eV. Its luminescence isn't settled, since its levels aren't, so these numbers are only for information. The atoms then move, by 1.6 amu^½ Å in mass-weighted distance, and give 0.78 eV to phonons, so the emission peaks at 2.04 eV. Of that relaxation, 0.29 eV is the correction for the cell's size, mostly for the ions' polarisation beyond it. The motion and its forces are only those within the cell. By the forces that set off that motion, the phonons' mean energy is 74 meV, and so the Huang–Rhys factor is 10. That makes the band 0.56 eV wide at half its height in the cold, and 0.60 eV at 300 K. The two states' parabolas cross 1.3 eV up, which is the classical barrier to capture without light. Any error in HSE06's gap passes into these energies.", "At a charge of −1 at least one starting structure didn't settle, or rearranged the whole cell, and is left out. At a charge of −1 the extra electrons spread widely from each of the search's usual starting structures that settled in PBEsol, whose conduction band lies too low. So four distorted starting structures were relaxed again at a k-point where that band lies 0.15 eV higher. None gave a settled structure with those electrons localised in the gap. A DX centre isn't ruled out."]}, "run_times": {"this_property": ["Our DFT code, r²SCAN single point (24 atoms, 32 k-points): 19 s on 4 vCPUs (Intel Xeon).", "Our DFT code, HSE06 single point (24 atoms, 32 k-points): 62 s on 16 vCPUs (AMD EPYC).", "Our DFT code, r²SCAN single point with band energies (24 atoms, 75 k-points, bands at 4 k-points): 23 s on 4 vCPUs (Intel Xeon).", "Our DFT code, r²SCAN DFPT Γ-point phonons, permittivity and Born charges with their ground state (24 atoms, 72 k-points, further k-points of its own for the field's response): 95 s on 16 vCPUs (AMD EPYC).", "pydefect, finite-size charge corrections, 13 runs: 2 to 3 s each on 4 vCPUs, summing to 37 s.", "Its runs, timed or not, include those on the perfect crystal, and any on an element, but not those behind its hull of competing phases."]}}